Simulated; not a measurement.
{"formula": "KLiPaS3", "space_group": "Cmcm", "property": "electric field gradients and quadrupole couplings", "method": {"name": "r²SCAN", "program": "dft", "known_error": "In our tests on 74 crystals, none a known magnet or with a U, 83 quadrupole couplings lay typically 10% from the measured ones, but small ones can be far off, and in four salts with nearly degenerate d orbitals Fe's Mössbauer splittings were mostly 1.6 to 3 times too large."}, "notes": ["The gradients are for atoms at rest. Vzz is the tensor's principal value of largest size. A coupling is the size of eQVzz/h, for the isotope's tabulated quadrupole moment Q (Stone, IAEA, INDC(NDS)-0833, 2021). A site's number counts its element's sites in the structure's order.", "Spin–orbit coupling is left out, which can move the gradients at and beside Pa. In our tests it moved some heavy elements' by next to nothing, and Bi's in Bi₂Se₃ by over half.", "The gradients are those of the magnetic state, whose order, uneven filling of the orbitals or slight distortion can give a site a gradient or an asymmetry that the structure's symmetry forbids. Where it makes a site's atoms differ, the largest is given. An NQR line leaves out the hyperfine field of that order, which would split it.", "The remaining notes are on the crystal's structure and ground state.", "Few compounds of Pa have been made, so a missing competing phase is likelier than usual.", "A partly filled 5f shell has several states in r²SCAN, and a calculation can end in one that is up to 0.1 eV per atom above the lowest, with another gap and another ranking of the magnetic orders.", "r²SCAN puts the filled 5f levels of protactinium too high and the empty ones too low, so the real gap may be much wider than r²SCAN's.", "With spin–orbit coupling a gap in r²SCAN is usually too narrow, so it needn't be nearer the real one than the gap without.", "r²SCAN can choose the wrong magnetic order, or give one to a crystal that really has none."], "caution": "Some of these results are doubtful; see the notes after them.", "values": {"sites": {"K": {"Vzz_1e21_V_per_m2": -0.31, "asymmetry": 0.83, "isotope": "39K", "quadrupole_coupling_size_MHz": 0.451, "highest_NQR_line_MHz": 0.25}, "Li": {"Vzz_1e21_V_per_m2": -0.049, "asymmetry": 0.78, "Vzz_axis": "along c", "isotope": "7Li", "quadrupole_coupling_size_MHz": 0.047, "highest_NQR_line_MHz": 0.026}, "Pa": {"Vzz_1e21_V_per_m2": null}, "S1": {"Vzz_1e21_V_per_m2": -0.25, "asymmetry": 0.37, "isotope": "33S", "quadrupole_coupling_size_MHz": 0.423, "highest_NQR_line_MHz": 0.216}, "S2": {"Vzz_1e21_V_per_m2": 1.2, "asymmetry": 0.03, "isotope": "33S", "quadrupole_coupling_size_MHz": 2.02, "highest_NQR_line_MHz": 1.01}}}, "structure": {"cell": {"a": 4.131, "b": 13.732, "c": 10.638}, "sites": [["K", "4c", 0, 0.2599, 0.25], ["Li", "4c", 0, 0.5358, 0.25], ["Pa", "4a", 0, 0, 0], ["S", "4c", 0, 0.9429, 0.25], ["S", "8f", 0, 0.3759, 0.5571]], "relaxed_in": "r²SCAN", "starting_structure": "a calculated one from the Open Quantum Materials Database"}, "ground_state": {"method": "r²SCAN", "program": "dft", "energy_above_hull_meV_per_atom": 0, "magnetic_order": "antiferromagnetic"}, "notes_on_the_results": {"notes": ["In 10²¹ V/m², Vzz comes out as −17.8 (asymmetry 0.85) at Pa. That isn't given as a value, since the f shell may be partly filled, and this calculation can't be relied on for which of its orbitals are filled.", "Where the asymmetry is near 1, Vzz's sign and axis say little.", "The remaining notes are on the crystal's structure and ground state.", "The ground state's moments on protactinium are the spins alone, without the orbital moments that spin–orbit coupling brings. The real moments on protactinium, and their order, may be quite different, or they may vanish."]}, "run_times": {"this_property": ["r²SCAN single point with electric field gradients (24 atoms, 72 k-points, spin-polarised): 83 s on 16 vCPUs (Intel Xeon)."]}}